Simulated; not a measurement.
{"formula": "CoNi6Rh", "space_group": "P4/mmm", "property": "relaxed structure and formation energy", "method": {"name": "r²SCAN", "program": "dft", "known_error": "On magnetic metals in our tests, it missed measured formation enthalpies by 0.08 eV per atom and volumes by 2% on average. Its competing phases and elements may have used any of our builds. Put on one zero, their energies agreed within 0.13 meV per atom in nine of ten, but about one magnetic run in fifty ended in another state."}, "notes": ["A learned potential took the relaxation's first steps, and DFT finished it. No distortion of lower symmetry was looked for, except any that an order of spins or orbitals brings, so the crystal may be unstable against one.", "The hull is built from a list of measured and predicted phases of these elements, in the same method. Most of those were relaxed by a learned potential and then loosely by DFT, which in a few left the potential's cell as it was.", "In our tests the cohesive energies of 22 transition metals missed by 0.4 eV per atom on average, and a compound carries its elements' errors in proportion.", "The states at the Fermi level are averaged over about 0.1 eV.", "A label such as Ni1 counts that element's sites, in the structure's order.", "The formation energy is relative to ferromagnetic fcc Co (lower in r²SCAN than its usual form), ferromagnetic fcc Ni and fcc Rh.", "Our list of phases has no other structure of this formula, so none was compared.", "r²SCAN puts the magnetic metals Cr, Fe and Co too low in energy beside many of their compounds, so one that has been made can seem unstable, most of all where that element is among its competing phases. In our tests, the formation energies of CoSb, Co₂P, Zr₂Co, HfCo₂, FeGe, FeSi and Cr₃Si lay about 0.1 to 0.2 eV per atom above measured ones, but those of Pt's alloys with Cr or Fe (CrPt₃, FePt, FePt₃ and Fe₃Pt) lay about as far below.", "The calculation leaves out spin–orbit coupling, which is strong on Rh, and can change or remove the moments, and with them the order and any gap.", "r²SCAN can give a metal moments that are too large, or that the real one lacks, and can choose the wrong order."], "values": {"formation_energy_eV_per_atom": 0.01, "energy_above_hull_meV_per_atom": 18, "cohesive_energy_eV_per_atom": 4.75, "band_gap_eV": 0.0, "states_at_fermi_level_per_eV_per_atom": 0.99, "unenhanced_sommerfeld_coefficient_mJ_per_K2_per_mol_of_atoms": 2.34, "density_g_per_cm3": 9.63, "volume_Å3_per_atom": 11.08, "magnetic_order": "ferromagnetic", "kind_of_order_is_decided_in_this_method": true, "net_moment_μB_per_formula_unit": 7.43, "dimensions_of_bonding": 3, "is_polar": false, "nearest_neighbours_Å": {"Co–Ni": 2.45, "Ni–Ni": 2.45, "Ni–Rh": 2.52}, "neighbours": {"Co": "12 Ni (8 at 2.45 and 4 at 2.52 Å) [cuboctahedron]", "Ni1": "8 Ni at 2.45 Å and 4 Co at 2.52 Å [cuboctahedron]", "Ni2": "4 Rh at 2.52 Å and 8 Ni at 2.54 Å [cuboctahedron]", "Ni3": "2 Co at 2.45 Å, 8 Ni (2 at 2.45, 4 at 2.52 and 2 at 2.54 Å) and 2 Rh at 2.54 Å [cuboctahedron]", "Rh": "12 Ni (4 at 2.52 and 8 at 2.54 Å) [cuboctahedron]"}, "shortest_distances_of_other_pairs_Å": {"Co–Rh": 3.49, "Co–Co": 3.56, "Rh–Rh": 3.56}, "lowest_mixture_of_other_formulas": [{"formula": "CoNi8", "space_group": "I4/mmm", "share_of_atoms": 0.534, "formation_energy_eV_per_atom": -0.007, "structure_is_from": "Alexandria"}, {"formula": "Ni4Rh", "space_group": "I4/m", "share_of_atoms": 0.344, "formation_energy_eV_per_atom": -0.002, "structure_is_from": "Alexandria"}, {"formula": "Co7Rh6", "space_group": "R-3m", "share_of_atoms": 0.122, "formation_energy_eV_per_atom": -0.029, "structure_is_from": "our own calculations"}], "energy_above_that_mixture_meV_per_atom": 18}, "structure": {"cell": {"a": 3.564, "c": 6.979}, "sites": [["Co", "1a", 0, 0, 0], ["Ni", "1c", 0.5, 0.5, 0], ["Ni", "1d", 0.5, 0.5, 0.5], ["Ni", "4i", 0, 0.5, 0.2406], ["Rh", "1b", 0, 0, 0.5]], "relaxed_in": "r²SCAN", "before_relaxation": {"source": "a calculated one from the Alexandria database", "space_group": "P4/mmm", "cell": {"a": 3.572, "c": 7.151}, "sites": [["Co", "1a", 0, 0, 0], ["Ni", "1c", 0.5, 0.5, 0], ["Ni", "1d", 0.5, 0.5, 0.5], ["Ni", "4i", 0, 0.5, 0.2409], ["Rh", "1b", 0, 0, 0.5]]}}, "run_times": {"relaxation_and_ground_state": ["The learned potential PET-OMat, first guess at the structure, which DFT may not use (8 atoms): 10 s on 4 vCPUs (AMD EPYC).", "r²SCAN single point, 23 runs (8 atoms): from 8 s (486 k-points, light settings) to 36 s (968 k-points, spin-polarised) on 4 vCPUs (AMD EPYC), summing to 7.3 min.", "r²SCAN single point, 9 runs (16 atoms, spin-polarised, light settings): from 20 s (256 k-points) to 31 s (243 k-points) on 16 vCPUs (AMD EPYC), summing to 3.9 min.", "r²SCAN relaxation, 4 runs (8 atoms, spin-polarised): from 11 s (432 k-points, 7 steps) to 22 s (968 k-points, 6 steps) on 16 vCPUs (AMD EPYC), summing to 70 s.", "r²SCAN single point with band energies (8 atoms, 968 k-points, bands at 233 k-points, spin-polarised): 19 s on 16 vCPUs (AMD EPYC).", "Together these used 1.9 vCPU-hours."]}}